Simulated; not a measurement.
{"formula": "Cs2ZrBr5Cl", "space_group": "I4mm", "property": "effective masses", "method": {"name": "r²SCAN+rVV10 without spin–orbit coupling or phonons, as the bare bands' conductivity masses, averaged over each edge's carriers at 300 K", "program": "The DFT code and BoltzTraP2 26.3.1", "known_error": "In our tests against HSE06 with spin–orbit coupling, r²SCAN's mean masses were 8% off for the electrons of 12 semiconductors and 13% off for the holes of nine, which were mostly too light."}, "notes": ["A carrier's mass is the harmonic mean over directions.", "The distance to the next band is the least at one k-point, among the states within 0.1 eV of the edge.", "Coordinates of k are in the reciprocal axes of the conventional cell.", "The remaining notes are on the crystal's structure and ground state.", "The gap of a halide in r²SCAN+rVV10 is typically 25 to 35% too narrow, by our tests."], "structure": {"cell": {"a": 7.586, "c": 10.707}, "sites": [["Cs", "4b", 0, 0.5, 0], ["Zr", "2a", 0, 0, 0.2479], ["Br", "2a", 0, 0, 0.4944], ["Br", "8c", 0.2456, 0.2456, 0.2503], ["Cl", "2a", 0, 0, 0.0181]], "relaxed_in": "r²SCAN+rVV10", "starting_structure": "a calculated one from the Alexandria database"}, "values": {"electron_mass_mₑ": 1.9, "electron_masses_by_direction_mₑ": {"in the ab plane": 1.3, "along c": 11}, "electron_density_of_states_mass_mₑ": 3.5, "effective_density_of_conduction_states_at_300_K_per_cm3": 1.6e+20, "conduction_bottom_at": "zone-boundary point k = (0, 0, 1)", "distance_to_the_next_conduction_band_eV": 0.01, "hole_mass_mₑ": 1.5, "hole_masses_by_direction_mₑ": {"in the ab plane": 1.1, "along c": 8.9}, "hole_density_of_states_mass_mₑ": 3.2, "effective_density_of_valence_states_at_300_K_per_cm3": 1.4e+20, "valence_top_at": "Γ", "distance_to_the_next_valence_band_eV": 0.02}, "ground_state": {"method": "r²SCAN+rVV10", "program": "dft", "energy_above_hull_meV_per_atom": 2, "magnetic_order": "none"}, "run_times": {"this_property": ["r²SCAN+rVV10 single point with band energies (9 atoms, 3×3×3 k-mesh, bands at 27 k-points): 10 s on 4 vCPUs (Intel Xeon).", "r²SCAN+rVV10 single point with band energies, 4 runs (9 atoms, 3×3×3 k-mesh): from 15 s (bands at 147 k-points) to 33 s (bands at 320 k-points) on 16 vCPUs (Intel Xeon), summing to 88 s.", "BoltzTraP2, band interpolation and Boltzmann transport (9 atoms, 9 bands, 404 irreducible k-points): 4 s on 4 vCPUs (AMD EPYC).", "Together these used 24 vCPU-minutes."]}}